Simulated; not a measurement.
{"property": "core-level binding energies and their shifts (XPS)", "surface": "hydroxylated monoclinic ZrO₂(-111), with 4.5 bridging OH per nm²", "species": "What this step leaves on the surface.", "step": "Co-reactant's ligand exchange, on hydroxylated monoclinic ZrO₂(-111), with 4.5 bridging OH per nm²: first Zr(NMe₂)₄ binds at O–H and loses NMe₂ as HNMe₂; and in this step H₂O replaces the grafted group's NMe₂ with OH, releasing HNMe₂", "equation": "O–Zr(NMe₂)₃* + H₂O → O–Zr(NMe₂)₂(OH)* + HNMe₂", "notation": "A star marks what is bound to the surface. The atoms before a grafted atom count the surface's hydrogens that its ligands have taken, and it may be bonded to more. NMe₂ is dimethylamido.", "molecules": ["Zr(NMe₂)₄, tetrakis(dimethylamido)zirconium (TDMAZ)", "H₂O, water", "HNMe₂, dimethylamine"], "structure_from": "r²SCAN+rVV10 in our DFT code relaxed it, after a search with a learned potential. In that functional the step's energy is -0.83 eV, where a negative one is downhill. That doesn't show that the step occurs, and the product may have lower forms.", "series": ["Core levels after a step on several surfaces: first Zr(NMe₂)₄ binds at X–H and loses NMe₂ as HNMe₂; and in this step H₂O replaces the grafted group's NMe₂ with OH, releasing HNMe₂, changing the surface", "Core levels after a step on hydroxylated monoclinic ZrO₂(-111), with 4.5 bridging OH per nm²: first ZrL₄ binds at O–H and loses L as HL; and in this step H₂O replaces the grafted group's L with OH, releasing HL, changing the ligand L", "Core levels after a step on hydroxylated monoclinic ZrO₂(-111), with 4.5 bridging OH per nm²: first a precursor of Zr binds at O–H and loses NMe₂ as HNMe₂; and in this step H₂O replaces the grafted group's NMe₂ with OH, releasing HNMe₂, changing the rest of the precursor", "Core levels after a step on hydroxylated monoclinic ZrO₂(-111), with 4.5 bridging OH per nm²: H₂O replaces one NMe₂ of grafted Zr(NMe₂)₄, changing the number of ligands lost to the surface before"], "slab": "The slab was cut from the bulk crystal, with 3 trilayers, of which the lowest is held. Water was split on it, at places that were sought with the learned potential PET-MAD and ranked in r²SCAN+rVV10. Its back has the same ending, which is held too. Here its cell has 79 O, 37 Zr, 24 H, 4 C and 2 N in all, on 1.33 nm², which makes 0.75 of the added species per nm². Every OH bridges two Zr, whereas half of those on the like face of HfO₂ are terminal, so the two differ in their sites as well as their cation.", "definition": "A binding energy is the energy that takes one electron out of that atom's core shell, with the other electrons relaxed and the nuclei held, as in the main line of an X-ray photoelectron spectrum (XPS). It counts from the clean face's vacuum level, with the substrate's own lines held where they are on the clean face, as spectra are aligned in practice. A measured spectrum counts from the sample's Fermi level, and so lies several eV lower, so it's the distances between the lines here, the substrate's included, that compare with one. A shift is this line less the other, so that a positive one is a higher binding energy. Its initial-state part is the change in the depth of the shell's Kohn–Sham level without a hole, and its final-state part is the rest, which is negative where the hole is better screened. Satellites, multiplets and vibrations are left out.", "method": "Plane-wave PAW DFT in VASP 6.6.1, in r²SCAN, HSE06 and PBEsol, all on that one structure, with a cutoff of 450 eV, real-space projectors, Gaussian smearing of 0.05 eV, the Γ point, and the Coulomb kernel cut off across the vacuum. The PAW files are O, Zr_sv, H, C and N_GW. Each energy is the difference of two self-consistent total energies, with and without the hole (ΔSCF). The hole is spherical and has no spin, and the rest of the core is frozen. The runs have no spin. The electron leaves the slab. Our own classical correction turns the thin slab, with a hole in every cell, into a thick solid with one hole. It treats the hole as a charge in a layered dielectric (after Komsa and Pasquarello, Phys. Rev. Lett. 110, 095505, 2013), whose permittivity is the slab's own answer to a field in r²SCAN. With a hole the bands' fillings are held, with few or no empty bands, so VASP's warnings of too few bands and of their order are expected. The energy is minimised until a step gains under 3 meV, or for at most 16 steps (twice, if those still gain over 30), in PBEsol from the ground state's orbitals, and then in each other functional from the last one's. That aims at the state which grows out of the ground state, though where the hole pulls an empty level down, electrons can drift into it. Charges are Bader's, from critic2, and count the hole's own. They're only a rough guide to a shift, since a hole makes its atom's basin swell, and the border between two atoms of one element moves easily. So a species' gain of Bader electrons overstates what the hole draws from the slab, most of all where its atom is bonded to the surface. A bond here is a distance within about 0.4 Å of the sum of two covalent radii.", "scale": "The calculation gives only differences, so each functional is made to match one measured line of each element, which no shift depends on: Zr 3d5/2 at 178.8 eV from the Fermi level in zirconium (as given by the X-Ray Data Booklet), with HSE06 made to match r²SCAN on ZrCl4 gas instead; O 1s at 539.9 eV in H2O gas (as given by Ozaki et al., 2016); N 1s at 405.52 eV in NH3 gas (as given by Jana and Herbert, 2023); C 1s at 290.84 eV in CH4 gas (as given by Wang and Chong, 2025). ", "known_errors": "Our lab check was on OH, water and small molecules on oxides, half of them on TiO₂. r²SCAN missed 14 measured shifts between two lines of one element in one sample by 0.30 eV on average, or 11% of their mean size (HSE06 by 0.31 eV and PBEsol by 0.29 eV), and by 1.1 at most, and had the right sign in 14 of the 14 of 0.2 eV or more. It missed 4 distances between lines of unlike elements by 0.34 eV on average, or 0.16% (HSE06 by 0.26 eV and PBEsol by 0.53 eV), and by 0.5 at most. That met our own marks. It had no case like this one, with such a species on this sort of substrate, so these values' errors may be larger. A transition metal's own line in a compound is less sure: r²SCAN missed 6 measured shifts of Ti, Cr, Fe and Co between gases by 0.45 eV on average, or 18% (HSE06 by 0.30 eV). The scale of Zr is set in a metallic crystal, and carries over to other materials less well. On such scales r²SCAN's binding energies of gases were off from measurements by -0.1 to +0.1 eV for Sn, -1.2 to -0.3 eV for Ti, -1.1 to -0.3 eV for Cr, +0.3 to +0.4 eV for Fe and +0.2 to +0.9 eV for Co (at most 0.3%), and no other element was tested. A distance between such a line and another element's has that error too, and shifts between like compounds should be surer. On the molecules by which we chose the PAW files, r²SCAN's shifts differed on average from those of all-electron PySCF, whose whole core relaxes, by 0.05 eV for Zr (2%; 4 molecules; 0.05 eV in the final-state part alone), 0.03 eV for O (2%; 8 molecules; 0.05 eV in the final-state part alone), 0.04 eV for N (1%; 8 molecules; 0.02 eV in the final-state part alone) and 0.05 eV for C (1%; 10 molecules; 0.03 eV in the final-state part alone). In tests on a few insulators and semiconductors, a line moved by 0.03 eV on average and 0.16 at most with the holes twice as far apart, at the same coverage (21 holes, in PBEsol); by 0.03 eV on average and 0.10 at most with a thicker slab (9 holes, in PBEsol); by 0.01 eV on average and 0.08 at most with a finer k-mesh (15 holes, in PBEsol); by 0.03 eV on average and 0.13 at most with a cutoff of 600 eV and exact projectors (9 holes, in r²SCAN). Between our thin slabs of one compound, the distance of the substrate's own lines from each other varies by up to about 0.4 eV (0.7 in SrTiO₃). No shift of a surface species from a free molecule was checked against measurements, and such a one also has the error of the face's vacuum level. The lines are for this coverage, and include the field of the species in the other cells. In three PBEsol tests outside metals, a quarter of the coverage moved a line by 0.14 to 0.37 eV, or 14 to 27% of the species' change to the vacuum level. A line also depends on its structure: bonds 0.02 Å shorter moved one molecule's Hf 4f by 0.22 eV.", "substrate": {"about": "Its own lines are of a hole on one atom near the clean slab's middle, which is only 5 Å under its outermost atoms, moved by their initial-state shifts to the mean of that element's atoms there.", "binding_energy_eV": {"Zr 3d5/2": {"r²SCAN": 186.1, "HSE06": 186.12, "PBEsol": 185.78}, "O 1s": {"r²SCAN": 534.66, "HSE06": 534.63, "PBEsol": 534.83}}, "standard_deviation_of_those_atoms'_levels_in_r²SCAN_eV": {"Zr": 0.05, "O": 0.22}, "electronic_permittivity_in_the_slab's_middle_in_r²SCAN": 4.9, "change_of_the_vacuum_level_from_the_clean_face's_in_r²SCAN_eV": -0.26}, "lines": [{"line": "Zr 3d5/2", "atom": "Zr1", "which_is": "Zr in C4H13N2OZr, bonded to 2 N and O, and to 2 O of the surface", "atoms_like_it_with_itself": 1, "bond_lengths_ang": {"N": [2.08, 2.19], "O": [2.12], "surface O": [1.9, 2.2]}, "height_over_the_clean_face's_outermost_heavy_atom_ang": 1.2, "binding_energy_eV": {"r²SCAN": 185.57, "HSE06": 185.57, "PBEsol": 185.29}, "shifts": [{"from": "the substrate's own line", "eV": {"r²SCAN": -0.54, "HSE06": -0.56, "PBEsol": -0.5}, "initial-state_part_in_r²SCAN_eV": -0.69, "final-state_part_in_r²SCAN_eV": 0.15}, {"from": "free Zr(NMe2)4's Zr bonded to 4 N", "eV": {"r²SCAN": 0.35, "HSE06": 0.34, "PBEsol": 0.36}, "initial-state_part_in_r²SCAN_eV": 1.07, "final-state_part_in_r²SCAN_eV": -0.72}], "in_r²SCAN": {"bader_charge_without_and_with_the_hole_e": [2.47, 2.45], "species'_gain_of_bader_electrons_with_the_hole": 0.43, "correction_for_the_hole's_images_already_included_eV": 2.75}}, {"line": "O 1s", "atom": "O2", "which_is": "O in C4H13N2OZr, bonded to H and Zr, and to Zr of the surface", "atoms_like_it_with_itself": 1, "bond_lengths_ang": {"H": [0.96], "Zr": [2.12], "surface Zr": [2.22]}, "height_over_the_clean_face's_outermost_heavy_atom_ang": 0.9, "binding_energy_eV": {"r²SCAN": 536.7, "HSE06": 536.72, "PBEsol": 536.7}, "shifts": [{"from": "the substrate's own line", "eV": {"r²SCAN": 2.04, "HSE06": 2.09, "PBEsol": 1.87}, "initial-state_part_in_r²SCAN_eV": 0.93, "final-state_part_in_r²SCAN_eV": 1.11}, {"from": "free H2O's O bonded to 2 H", "eV": {"r²SCAN": -3.2, "HSE06": -3.18, "PBEsol": -3.2}, "initial-state_part_in_r²SCAN_eV": 0.15, "final-state_part_in_r²SCAN_eV": -3.35}], "in_r²SCAN": {"bader_charge_without_and_with_the_hole_e": [-1.33, -0.84], "species'_gain_of_bader_electrons_with_the_hole": 0.22, "correction_for_the_hole's_images_already_included_eV": 2.62}}, {"line": "N 1s", "atom": "N3", "which_is": "N in C4H13N2OZr, bonded to 2 C and Zr, and to Zr of the surface", "atoms_like_it_with_itself": 1, "bond_lengths_ang": {"C": [1.46, 1.47], "Zr": [2.19], "surface Zr": [2.43]}, "height_over_the_clean_face's_outermost_heavy_atom_ang": 0.9, "binding_energy_eV": {"r²SCAN": 402.6, "HSE06": 402.69, "PBEsol": 402.77}, "shifts": [{"from": "free Zr(NMe2)4's N bonded to 2 C and Zr", "eV": {"r²SCAN": -0.25, "HSE06": -0.19, "PBEsol": -0.24}, "initial-state_part_in_r²SCAN_eV": 0.76, "final-state_part_in_r²SCAN_eV": -1.01}], "in_r²SCAN": {"bader_charge_without_and_with_the_hole_e": [-1.31, -1.22], "species'_gain_of_bader_electrons_with_the_hole": 0.22, "correction_for_the_hole's_images_already_included_eV": 2.67}}, {"line": "C 1s", "atom": "C4", "which_is": "C in C4H13N2OZr, bonded to 3 H and N", "atoms_like_it_with_itself": 4, "bond_lengths_ang": {"H": [1.09, 1.1, 1.1], "N": [1.46]}, "height_over_the_clean_face's_outermost_heavy_atom_ang": 1.7, "binding_energy_eV": {"r²SCAN": 290.08, "HSE06": 290.11, "PBEsol": 290.03}, "shifts": [{"from": "free Zr(NMe2)4's C bonded to 3 H and N (the mean of 8 such atoms, at 290.89 eV in r²SCAN, which lie from 290.81 to 290.98)", "eV": {"r²SCAN": -0.81, "HSE06": -0.81, "PBEsol": -0.83}, "initial-state_part_in_r²SCAN_eV": 0.31, "final-state_part_in_r²SCAN_eV": -1.12}], "in_r²SCAN": {"bader_charge_without_and_with_the_hole_e": [0.33, -0.78], "species'_gain_of_bader_electrons_with_the_hole": 0.15, "range_of_the_like_atoms'_initial-state_shifts_from_this_one_eV": [-0.04, 0.09], "correction_for_the_hole's_images_already_included_eV": 2.73}}, {"line": "N 1s", "atom": "N5", "which_is": "N in C4H13N2OZr, bonded to 2 C and Zr", "atoms_like_it_with_itself": 1, "bond_lengths_ang": {"C": [1.45, 1.45], "Zr": [2.08]}, "height_over_the_clean_face's_outermost_heavy_atom_ang": 3.2, "binding_energy_eV": {"r²SCAN": 402.37, "HSE06": 402.4, "PBEsol": 402.56}, "shifts": [{"from": "free Zr(NMe2)4's N bonded to 2 C and Zr", "eV": {"r²SCAN": -0.48, "HSE06": -0.47, "PBEsol": -0.45}, "initial-state_part_in_r²SCAN_eV": 0.34, "final-state_part_in_r²SCAN_eV": -0.82}], "in_r²SCAN": {"bader_charge_without_and_with_the_hole_e": [-1.31, -1.22], "species'_gain_of_bader_electrons_with_the_hole": 0.22, "correction_for_the_hole's_images_already_included_eV": 2.96}}, {"line": "Zr 3d5/2", "atom": "Zr6", "which_is": "surface Zr bonded to 6 O, and to N of the species", "atoms_like_it_with_itself": 1, "bond_lengths_ang": {"O": [2.08, 2.09, 2.09, 2.19, 2.2, 2.31], "species N": [2.43]}, "height_over_the_clean_face's_outermost_heavy_atom_ang": -1.5, "binding_energy_eV": {"r²SCAN": 186.02, "HSE06": 186.05, "PBEsol": 185.7}, "shifts": [{"from": "the substrate's own line", "eV": {"r²SCAN": -0.08, "HSE06": -0.07, "PBEsol": -0.09}, "initial-state_part_in_r²SCAN_eV": -0.09, "final-state_part_in_r²SCAN_eV": 0.01}], "in_r²SCAN": {"bader_charge_without_and_with_the_hole_e": [2.65, 2.68], "correction_for_the_hole's_images_already_included_eV": 2.41}}, {"line": "O 1s", "atom": "O7", "which_is": "surface O bonded to 3 Zr, and to Zr of the species", "atoms_like_it_with_itself": 1, "bond_lengths_ang": {"Zr": [2.2, 2.22, 2.32], "species Zr": [2.2]}, "height_over_the_clean_face's_outermost_heavy_atom_ang": -1.0, "binding_energy_eV": {"r²SCAN": 534.58, "HSE06": 534.62, "PBEsol": 534.75}, "shifts": [{"from": "the substrate's own line", "eV": {"r²SCAN": -0.08, "HSE06": -0.01, "PBEsol": -0.08}, "initial-state_part_in_r²SCAN_eV": -0.07, "final-state_part_in_r²SCAN_eV": -0.01}], "in_r²SCAN": {"bader_charge_without_and_with_the_hole_e": [-1.36, -0.84], "correction_for_the_hole's_images_already_included_eV": 2.48}}, {"line": "Zr 3d5/2", "atom": "Zr8", "which_is": "surface Zr bonded to 6 O, and to O of the species", "atoms_like_it_with_itself": 1, "bond_lengths_ang": {"O": [2.06, 2.11, 2.17, 2.2, 2.22, 2.24], "species O": [2.22]}, "height_over_the_clean_face's_outermost_heavy_atom_ang": -1.3, "binding_energy_eV": {"r²SCAN": 186.38, "HSE06": 186.44, "PBEsol": 186.04}, "shifts": [{"from": "the substrate's own line", "eV": {"r²SCAN": 0.28, "HSE06": 0.32, "PBEsol": 0.26}, "initial-state_part_in_r²SCAN_eV": 0.18, "final-state_part_in_r²SCAN_eV": 0.1}], "in_r²SCAN": {"bader_charge_without_and_with_the_hole_e": [2.68, 2.73], "correction_for_the_hole's_images_already_included_eV": 2.4}}, {"line": "O 1s", "atom": "O9", "which_is": "surface O bonded to Zr, and to Zr of the species", "atoms_like_it_with_itself": 1, "bond_lengths_ang": {"Zr": [2.1], "species Zr": [1.9]}, "hydrogen_bonds": ["accepted from O, 2.08 Å from the H"], "height_over_the_clean_face's_outermost_heavy_atom_ang": 0.4, "binding_energy_eV": {"r²SCAN": 534.58, "HSE06": 534.54, "PBEsol": 534.73}, "shifts": [{"from": "the substrate's own line", "eV": {"r²SCAN": -0.09, "HSE06": -0.09, "PBEsol": -0.1}, "initial-state_part_in_r²SCAN_eV": -0.11, "final-state_part_in_r²SCAN_eV": 0.02}], "in_r²SCAN": {"bader_charge_without_and_with_the_hole_e": [-1.24, -0.76], "correction_for_the_hole's_images_already_included_eV": 2.61}}], "agreement_of_the_functionals": {"shifts_whose_sign_they_agree_on": 8, "shifts_whose_sign_they_disagree_on": 0, "other_shifts_within_0.1_eV_of_zero_in_one_or_more": 3, "their_mean_span": "0.05 eV, or 7% of the shifts' mean size"}, "clean_face's_top_atoms'_binding_energies_in_r²SCAN_eV": ["O bonded to H and 2 Zr, 0.0 Å deep: 535.68", "O bonded to H and 2 Zr, 0.3 Å deep: 536.22", "Zr bonded to 7 O, 1.2 Å deep: 186.55", "O bonded to 3 Zr, 1.2 Å deep: 534.07", "Zr bonded to 6 O, 1.7 Å deep: 185.88", "O bonded to 4 Zr, 2.6 Å deep: 534.58", "Zr bonded to 7 O, 2.0 Å deep: 186.24", "O bonded to 3 Zr, 1.8 Å deep: 534.34", "O bonded to 3 Zr, 2.8 Å deep: 534.17"], "structure": {"about": "In Å, with z along the outward normal. The atoms with lines are numbered, and the rest of the species and the slab's nearest atoms follow.", "cell_ang": [[11.97, 0.0, 0.0], [-4.981, 11.115, 0.0], [0.0, 0.0, 25.0]], "atoms": ["Zr1 0.00 0.00 0.00", "O2 0.91 1.89 -0.29", "N3 0.95 -1.96 -0.21", "C4 0.32 -3.04 0.54", "N5 -0.20 0.09 2.06", "Zr6 0.97 -2.07 -2.64", "O7 0.54 0.03 -2.13", "Zr8 1.47 2.02 -2.43", "O9 -1.74 -0.07 -0.77", "C -1.41 -0.31 2.75", "C 0.81 0.54 2.99", "H -1.23 -1.16 3.43", "H -1.83 0.51 3.35", "H -2.18 -0.62 2.03", "H 0.46 1.38 3.60", "H 1.71 0.86 2.46", "H 1.11 -0.26 3.69", "C 2.28 -1.71 0.36", "H -0.72 -3.15 0.25", "H 0.83 -4.00 0.37", "H 0.36 -2.84 1.62", "H 2.74 -0.84 -0.11", "H 2.23 -1.55 1.45", "H 2.95 -2.57 0.19", "H 0.55 2.72 0.04", "O 2.49 1.16 -3.99", "O -0.33 -3.62 -2.14", "H -2.70 -1.89 -1.06", "O 0.93 -2.43 -4.70", "O 2.95 -1.45 -2.85", "Zr -1.64 0.38 -2.82", "O 2.89 3.57 -2.37", "H 4.67 -1.42 -0.78", "O 0.36 3.85 -2.07", "O 2.19 -3.87 -2.38", "O -0.36 1.99 -3.65", "O 3.20 0.95 -1.47", "O -1.13 -1.56 -3.46", "H -1.73 -5.16 -0.76", "O 5.09 -2.20 -1.16", "H 3.67 1.51 -0.86", "O -3.61 -0.21 -2.74", "O -3.20 -2.63 -1.44", "O -2.69 2.22 -2.62", "O -1.26 -5.92 -1.14", "Zr 0.67 -5.49 -2.42", "Zr 4.12 -3.26 -2.86", "Zr 1.63 5.36 -2.80", "O 2.36 -6.45 -1.39"]}, "run_times": ["the ground state of a slab in VASP, in PBEsol and then r²SCAN and then HSE06, with its answer to a field (146 atoms): 4,498 s on 16 vCPUs (AMD EPYC).", "a core hole of a slab in VASP, in PBEsol and then r²SCAN and then HSE06, 9 runs (146 atoms): 1,823 to 3,256 s each on 16 vCPUs (AMD EPYC, Intel Xeon)."]}